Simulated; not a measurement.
{"fragment": "H", "formula": "H", "covered_by": "F*, 14 in the cell, or 14.4 a nm²", "face": "CsCl-type RuSi(110)", "about": "Part of a network of reactions for the thermal atomic layer deposition of RuSi on itself. The slab was cut from the crystal at rev-vdW-DF2's lattice (a = 2.931 Å), and is 6.3 Å thick, with its lowest 50% of atoms held and Ru and Si outermost. In rev-vdW-DF2 it had the lowest surface energy of 8 endings of 5 low-index faces that aren't polar, each in its smallest cell, at chemical potentials midway between those of the film's equilibria with its two neighbouring solids. In rev-vdW-DF2's tests of this slab with Cl, CO and an adatom, a finer k-mesh than the energies' moved an energy of adsorption by up to 0.03 eV (1.5%), a wider cell (where the site was the same) by 0.02 eV (1.1%), and more held layers by 0.04 eV (2.2%), where the percentages are of those energies' mean size. The film is taken to be this form of the crystal, though it may grow in another, or be amorphous.", "method": "Plane-wave PAW DFT in our DFT code. rev-vdW-DF2 made the structures and vibrations, from starts that learned potentials proposed, and r²SCAN+rVV10, optB88-vdW and RPBE are single points on those structures. optB88-vdW is close kin to rev-vdW-DF2, so their agreement shows little. RPBE has no dispersion, so it binds large fragments too weakly, to the slab and to each other. A star marks what is adsorbed. Energies are electronic, with no zero-point energy unless they say so. PET-MAD ran with D3 dispersion. The slab is Ru32Si32, with its lowest 32 atoms held, in a cell of 0.97 nm² by 22.5 Å, with a dipole correction. Its k-mesh is 2×2 shifted for structures and 3×3 for energies, which are extrapolated from a Gaussian smearing of 0.2 eV. Each energy had a search for lower electronic states. rev-vdW-DF2's also tested for a magnet, and the other methods have spin only where it found one. In a bond or a structure the slab's atoms are marked (s) and the layer's (l), and z is from the slab's highest atom under the layer alone. Atoms count as bonded within 1.22 times the sum of their covalent radii plus 0.1 Å, and hollows of different stacking aren't told apart. Wavenumbers are with the slab held still, so by the reduced mass the stretch of a bond to one of its atoms is too low, by up to about half where that atom is much the lighter. The layer is held still too, so the stretch of a heavy atom's bond to one of its light atoms can be several times too low. The layer's copies are spectators, and whatever the equation names is added to them. Every structure has that same count, which stay whole on the slab but are arranged anew, and its energy is taken against the layer alone, as its own search arranged it, which needn't be the lowest way. What is added can squeeze the spectators into the rest of a small cell, which can cost more than on a wide face at this coverage. Only a metal atom that is added, bare or in a complex, may bond to spectators, and not if one of its ligands is their like. Any other bond to one counts as another species, and so as another step. Whether such a layer would form, or last at a process's temperature, isn't tested here.", "the_layer_alone_in_rev-vdW-DF2": {"copies_by_their_bonds": {"F to 1 Si": 8, "F to 1 Ru and 1 Si": 6}, "it_rebuilds_the_face": "It moves atoms of the slab by up to about 1.8 Å."}, "known_errors": ["Against 9 binding energies of H, O and small molecules on Ru, Rh and Ir, derived from measurements, the mean absolute error was 0.33 eV (29% of the mean size) in rev-vdW-DF2, 0.49 (43%) in r²SCAN+rVV10, 0.33 (29%) in optB88-vdW and 0.29 (25%) in RPBE. In rev-vdW-DF2, all of them were too strong. RPBE's error is mostly that of NH₃ and two alkanes, which it binds too weakly or not at all. In rev-vdW-DF2, 7 differences between them of over 0.2 eV (0.61 on average) were 25% off, and 100% had the right sign. So rev-vdW-DF2 missed our pass mark (0.2 eV and 25%, with differences under 50% off and 85% right in sign). Trends between faces are barely tested. No measured case had a halogen, a precursor or a large ligand, or was on Mo or a compound.", "That check is of clean faces. Among spectators only two values were checked, water's binding among O on Ru and CO's barrier to burning among O on Rh (with 0.44 of a layer, against the measured 0.5), and the mean absolute error was 0.18 eV (20% of the mean size) in rev-vdW-DF2, 0.33 (37%) in r²SCAN+rVV10, 0.18 (21%) in optB88-vdW and 0.27 (30%) in RPBE. These are too few for a pass.", "A lower arrangement may exist. A fragment that is no step's reactant has seldom had such a start.", "Of 161 random states and tops on covered faces, a search twice as long from another seed found one lower by over 0.1 eV for 29 (18%), by 1.12 eV at most, and only a higher one for 25. It found one for 1 of the 2 that had none.", "In 14 random cases with no spin in the narrower cells, VASP's r²SCAN+rVV10 gave the saddles' heights over their two ends within 0.008 eV of this program's on average (1.0% of their mean size), and 0.04 eV at worst."], "search": "The learned potential PET-MAD relaxed 128 starts, and then 64 changes to the lowest. Some were set aside, as a spectator rose out of contact with the slab (7 starts); one of the slab's atoms left its site (5 starts); it bonded to a spectator (4 starts). Another learned potential relaxed the lowest again. DFT relaxed 4 of the proposed structures.", "reaction": "0.5 H2(g) → H*", "its_energy_eV": {"covered": {"rev-vdW-DF2": -0.56, "r²SCAN+rVV10": -0.79, "optB88-vdW": -0.49, "RPBE": -0.27, "range": "0.52 eV, 99% of their mean size (0.30 eV without RPBE)", "signs": "agree"}, "clean": {"rev-vdW-DF2": -0.22, "r²SCAN+rVV10": -0.28, "optB88-vdW": -0.19, "RPBE": -0.09}}, "rise_from_the_clean_face_eV": {"rev-vdW-DF2": -0.34, "r²SCAN+rVV10": -0.51, "optB88-vdW": -0.31, "RPBE": -0.17, "range": "0.34 eV, 102% of their mean size (0.20 eV without RPBE)", "signs": "agree"}, "in_rev-vdW-DF2": {"bonded": "H to 2 Ru", "bonded_on_the_clean_face": "H to 1 Ru", "bonds_to_the_slab_Å": {"H1–Ru(s)": [1.7, 1.87]}, "bader_charge_e": -0.16, "work_function_eV": {"the_layer_alone": 7.06, "with_it": 6.99}, "wavenumbers_cm-1": "628 1081 1358", "to_the_nearest_spectators_Å": ["H1–F(l) 2.55", "H1–F(l) 2.79", "H1–F(l) 3.79"], "structure_Å": "H1 0.00 0.00 -1.96; Ru(s) -0.33 0.12 -3.80; Ru(s) 1.37 -0.94 -1.60; F(l) -1.68 -0.42 -0.09; F(l) 0.11 1.67 0.28; F(l) -0.20 -1.86 1.33"}, "doubts": ["Some of these results are doubtful; see the notes after them."], "notes_on_the_results": {"doubts": ["H*, with the layer, moves an atom of the slab by about 2.35 Å, so it doesn't simply lie on the face as that was cut.", "In rev-vdW-DF2 2 of 4 starts of H* didn't stay as they were. The lowest of those moved an atom of the surface by 2.7 Å, 0.39 eV below the given state, which may be short-lived.", "The layer itself may not last. In rev-vdW-DF2 a structure of it in which one of the slab's atoms left its site lay 0.85 eV lower, and was set aside."]}, "run_times": ["a search for a fragment's layers with the learned potential PET-MAD (84 atoms): 1,757 s on 16 vCPUs (AMD EPYC).", "anneals by molecular dynamics, and relaxations with a learned potential, and not DFT (78 atoms): 114 s on one shared H100.", "relaxations with a learned potential, and not DFT, 2 runs (78 to 79 atoms): 2 s each on one shared H100.", "rev-vdW-DF2 relaxation of a slab in our DFT code, 9 runs (78 to 79 atoms): 73 to 293 s each on 16 vCPUs (AMD EPYC, Intel Xeon).", "rev-vdW-DF2 single point on a slab in our DFT code, with a search for lower electronic states, 5 runs (78 to 79 atoms): 21 to 354 s each on 16 vCPUs (AMD EPYC, Intel Xeon).", "a search for a fragment's poses with the learned potential PET-MAD (65 atoms): 61 s on 16 vCPUs (AMD EPYC).", "a search for a fragment's poses among spectators with the learned potential PET-MAD (79 atoms): 663 s on 16 vCPUs (AMD EPYC).", "r²SCAN+rVV10 single point on a slab in our DFT code, with a search for lower electronic states, 3 runs (78 to 79 atoms): 89 to 145 s each on 16 vCPUs (AMD EPYC, Intel Xeon).", "optB88-vdW single point on a slab in our DFT code, with a search for lower electronic states, 3 runs (78 to 79 atoms): 40 to 108 s each on 16 vCPUs (AMD EPYC, Intel Xeon).", "RPBE single point on a slab in our DFT code, with a search for lower electronic states, 3 runs (78 to 79 atoms): 24 to 50 s each on 16 vCPUs (AMD EPYC, Intel Xeon).", "rev-vdW-DF2 force constants of an adsorbate by finite differences in our DFT code (79 atoms): 59 s on 16 vCPUs (AMD EPYC)."]}